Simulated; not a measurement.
{"material": "amorphous SiO₂/largely crystalline HfO₂ with an oxide layer of 50% Cs and 50% Hg", "family": "dipole layers between amorphous silica and largely crystalline hafnia", "design": {"dopant": "Hg", "codopant": "Cs", "share": 50}, "added_cations_1e14_per_cm2": {"Cs": 3.63, "Hg": 3.63}, "method": "Learned potentials made this structure. NEP89 quenched the two films, and PET-MAD relaxed them, and then, with every mass set to 25 u, melted the middle of the stack at 5000 K, held it at 3200 K for 4.5 ps, cooled it to 1400 K in 9 ps and then to 100 K, and relaxed it. r²SCAN at 500 eV (PAW, Γ point, dipole correction) then relaxed it for up to 12 steps, towards 0.12 eV/Å. Atoms tagged 0 stayed where the potentials put them, and those tagged 2 moved as one body. The undoped stacks' and crystalline oxides' values were calculated beforehand in the DFT code, with the same PAW files. A threshold shift is the vacuum step of a blank, which is the same stack with a layer of HfO₂, less this stack's.", "check_against_measurements": "This method missed its check: for six elements, differences between mean shifts were 0.32 V off, where 0.25 was allowed and predicting no change gives 0.44. That supports a large change's direction, and not its size. The other quantities are unchecked. No measured shift was compared for Cs. No measured shift was compared for Hg.", "limits": "There is no silicon channel, gate metal or fixed charge, and the layer was put at the interface by hand. The potentials have no explicit long-range electrostatics. PET-MAD's energies favour large dipoles more than r²SCAN's do, so it probably exaggerates differences between layers. The slab's free faces can set its gap. The melt's height is fixed by an assumed volume for each oxide, which the added thickness mostly repeats.", "note": "This is one small glass. Its step scatters from glass to glass by 0.6 to 1.2 V, depending on the layer, so only the mean of many is a prediction. A state's shares are as the DFT code divides it among the atoms, and another division would give other shares.", "zero_of_the_shifts": "The blank only adds HfO₂ to HfO₂, which should shift nothing, yet its vacuum step lies 0.26 ± 0.05 V from that of the stack with no layer, for an unknown cause. So the zero of these shifts is unsure by about that much, and those from the blank were mostly more negative than the measured ones.", "threshold_shift_of_all_cells_V": {"mean": -1.656, "standard_error": 0.107, "cells": 99, "mean_from_the_stack_with_no_layer": -1.392}, "r2SCAN": {"vacuum_step_hafnia_less_silica_eV": 0.219, "slab_gap_eV": 2.655, "highest_filled_state_shares": {"O": 0.95, "Si": 0.0, "Hf": 0.05, "Hg": 0.0, "Cs": 0.0}, "lowest_empty_state_shares": {"O": 0.52, "Si": 0.02, "Hf": 0.02, "Hg": 0.42, "Cs": 0.02}, "threshold_shift_V": -1.558, "largest_force_left_eV_per_angstrom": 0.157, "dopants": {"Cs": {"effective_coordination_number": 5.09, "oxygen_bond_angstrom": 3.093, "share_of_its_oxygens_on_Si": 0.68, "share_of_its_oxygens_on_Hf": 0.37}, "Hg": {"effective_coordination_number": 2.02, "oxygen_bond_angstrom": 2.016, "share_of_its_oxygens_on_Si": 0.57, "share_of_its_oxygens_on_Hf": 0.43}}, "Si_O_Si_bridges": 44, "oxygens_on_one_Si": 8, "O_O_bonds": 0}, "structure_from_the_learned_potentials": {"cell_angstrom": [10.5, 10.5, 30.0], "elements": "O Si O O O O Si O O O Si O O O Si O O Si O Si O Si O O O Si O Si Si O Si Si O O O O Si O O O O O Si O O O O O Si Si Si Si O O O O O O O O Si O O Si Si Si O O Si O Si O Hf O O O Hf Hf Hf O O O Hf Hf O O O Hf Hf O O Hf O O O O Hf O O Hf Hf Hf O O O O O O Hf O Hf O O O O O Hf O Hf Hf O Hf O Hf O O O O O O Hf O Hf O O O O O Hf Hf O O O O Hg Cs O Cs O Hg O Hg O Hg Cs O Cs O", "tags": "10101111011001011011101010001011110111000010000100101010010000010110110022222221112212211212111112211222112221112121212121212121221122121211121111111111111111", "positions_angstrom": [[7.983, 1.426, 13.705], [9.276, 6.598, 8.888], [1.588, 10.184, 10.65], [2.996, 5.014, 5.17], [8.136, 2.226, 11.164], [7.845, 7.784, 12.223], [0.142, 4.591, 12.667], [10.026, 0.67, 12.35], [1.563, 6.036, 6.901], [8.684, 6.182, 10.321], [0.255, 0.601, 10.867], [9.256, 2.443, 7.455], [2.486, 1.594, 8.895], [0.631, 2.727, 16.956], [8.118, 1.306, 7.344], [9.619, 0.036, 9.873], [4.676, 4.254, 12.306], [5.619, 5.34, 8.442], [3.85, 0.847, 11.152], [2.901, 0.375, 9.958], [9.76, 3.256, 12.981], [3.418, 9.474, 7.424], [5.655, 2.718, 10.333], [8.483, 7.932, 8.369], [6.379, 3.444, 14.147], [4.455, 5.193, 5.873], [5.246, 6.572, 5.511], [1.819, 4.564, 6.238], [5.741, 0.998, 17.13], [4.248, 5.209, 7.531], [5.055, 0.119, 12.025], [1.414, 3.472, 10.17], [1.317, 4.758, 13.765], [0.812, 4.608, 11.183], [0.328, 7.123, 8.834], [7.121, 5.216, 12.322], [6.475, 1.84, 14.173], [3.044, 3.72, 10.273], [0.644, 3.569, 8.742], [4.739, 2.2, 7.588], [10.146, 8.079, 6.46], [4.772, 8.794, 6.849], [8.274, 6.261, 11.909], [6.522, 4.073, 7.922], [7.016, 1.912, 6.31], [3.622, 9.763, 9.027], [6.17, 6.789, 7.969], [6.383, 0.282, 11.005], [5.922, 2.996, 6.831], [5.887, 7.631, 6.596], [6.885, 1.654, 10.272], [8.675, 8.676, 6.944], [4.664, 2.28, 17.281], [8.685, 10.321, 6.992], [0.854, 2.101, 10.804], [0.257, 4.085, 6.135], [2.465, 3.141, 6.759], [9.63, 5.866, 12.742], [2.119, 8.528, 7.278], [7.323, 1.287, 8.759], [10.026, 3.853, 7.588], [3.101, 0.407, 6.692], [5.366, 3.873, 5.571], [5.861, 4.807, 13.336], [0.922, 7.451, 7.34], [8.974, 1.923, 12.533], [5.425, 5.93, 14.32], [9.201, 5.213, 7.989], [4.61, 3.888, 10.742], [5.183, 5.237, 9.976], [3.167, 1.871, 7.439], [7.318, 8.254, 6.106], [9.659, 2.5, 23.3], [8.304, 9.504, 24.76], [3.053, 6.0, 24.77], [8.304, 6.0, 24.762], [9.672, 5.999, 23.293], [7.002, 4.248, 24.399], [9.672, 9.501, 23.292], [6.866, 6.018, 21.04], [4.151, 2.598, 21.165], [1.375, 7.744, 19.106], [1.757, 7.75, 24.4], [7.009, 7.751, 24.392], [9.377, 5.982, 21.092], [8.245, 0.764, 22.81], [5.854, 2.502, 24.828], [0.228, 2.541, 19.506], [8.012, 7.776, 20.646], [2.996, 4.243, 22.819], [0.104, 5.98, 17.293], [1.749, 0.752, 24.407], [1.393, 4.217, 19.144], [6.885, 9.693, 20.516], [6.556, 7.646, 19.113], [1.602, 6.004, 20.907], [5.27, 9.347, 19.341], [0.601, 2.5, 24.83], [5.524, 4.248, 23.015], [5.349, 2.653, 19.47], [2.72, 4.277, 20.715], [4.419, 6.001, 23.298], [0.276, 4.248, 23.017], [5.864, 6.006, 24.82], [9.434, 0.815, 19.173], [9.434, 2.518, 21.162], [3.008, 7.752, 22.816], [5.523, 0.754, 23.016], [4.407, 2.502, 23.307], [1.626, 2.497, 20.986], [2.766, 0.746, 20.704], [4.104, 4.341, 19.201], [5.865, 9.499, 24.822], [1.481, 0.844, 19.067], [5.534, 7.752, 23.004], [5.258, 9.962, 17.314], [7.002, 0.753, 24.399], [6.894, 2.455, 20.805], [4.419, 9.502, 23.3], [0.149, 9.43, 19.325], [3.045, 2.503, 24.788], [2.687, 7.754, 20.693], [8.246, 4.241, 22.811], [8.036, 4.278, 20.68], [0.612, 6.004, 24.824], [1.612, 9.529, 20.853], [3.053, 9.503, 24.772], [4.334, 0.755, 19.435], [0.275, 0.755, 23.016], [2.994, 0.764, 22.821], [5.422, 6.007, 19.64], [6.594, 4.375, 19.127], [1.751, 4.248, 24.406], [8.296, 2.502, 24.779], [4.146, 9.387, 21.129], [0.286, 7.751, 23.007], [4.133, 6.019, 21.194], [8.259, 7.753, 22.806], [8.118, 0.802, 20.668], [0.176, 5.996, 19.314], [9.365, 9.521, 21.125], [0.611, 9.498, 24.823], [9.363, 7.75, 19.213], [4.062, 7.671, 19.136], [8.555, 9.186, 10.968], [2.675, 8.163, 16.469], [5.349, 1.183, 13.251], [7.997, 4.218, 16.586], [9.366, 4.179, 19.184], [0.746, 5.246, 15.619], [6.424, 1.219, 15.67], [2.663, 2.525, 17.1], [4.779, 9.179, 12.534], [0.201, 0.738, 16.68], [3.053, 7.121, 11.733], [0.111, 9.359, 17.241], [6.575, 8.462, 14.795], [6.708, 1.405, 18.373]]}, "structure_after_r2SCAN": {"cell_angstrom": [10.5, 10.5, 30.0], "elements": "O Si O O O O Si O O O Si O O O Si O O Si O Si O Si O O O Si O Si Si O Si Si O O O O Si O O O O O Si O O O O O Si Si Si Si O O O O O O O O Si O O Si Si Si O O Si O Si O Hf O O O Hf Hf Hf O O O Hf Hf O O O Hf Hf O O Hf O O O O Hf O O Hf Hf Hf O O O O O O Hf O Hf O O O O O Hf O Hf Hf O Hf O Hf O O O O O O Hf O Hf O O O O O Hf Hf O O O O Hg Cs O Cs O Hg O Hg O Hg Cs O Cs O", "tags": "10101111011001011011101010001011110111000010000100101010010000010110110022222221112212211212111112211222112221112121212121212121221122121211121111111111111111", "positions_angstrom": [[7.916, 1.553, 13.699], [9.276, 6.598, 8.888], [1.567, 10.233, 10.676], [2.996, 5.014, 5.17], [8.104, 2.288, 11.137], [7.757, 7.874, 12.147], [0.078, 4.703, 12.671], [9.979, 0.755, 12.348], [1.563, 6.036, 6.901], [8.651, 6.203, 10.295], [0.245, 0.67, 10.883], [9.256, 2.443, 7.455], [2.486, 1.594, 8.895], [0.226, 3.258, 16.61], [8.118, 1.306, 7.344], [9.624, 0.11, 9.865], [4.607, 4.307, 12.268], [5.619, 5.34, 8.442], [3.828, 0.888, 11.14], [2.889, 0.379, 9.957], [9.708, 3.352, 12.934], [3.418, 9.474, 7.424], [5.621, 2.759, 10.297], [8.483, 7.932, 8.369], [6.369, 3.646, 14.067], [4.455, 5.193, 5.873], [5.246, 6.572, 5.511], [1.819, 4.564, 6.238], [5.303, 1.447, 16.992], [4.248, 5.209, 7.531], [5.039, 0.236, 12.057], [1.384, 3.54, 10.191], [1.176, 4.924, 13.823], [0.788, 4.683, 11.196], [0.328, 7.123, 8.834], [7.035, 5.308, 12.193], [6.422, 2.047, 14.15], [3.013, 3.762, 10.23], [0.644, 3.569, 8.742], [4.739, 2.2, 7.588], [10.146, 8.079, 6.46], [4.772, 8.794, 6.849], [8.204, 6.352, 11.86], [6.522, 4.073, 7.922], [7.016, 1.912, 6.31], [3.622, 9.763, 9.027], [6.17, 6.789, 7.969], [6.355, 0.338, 11.014], [5.922, 2.996, 6.831], [5.887, 7.631, 6.596], [6.856, 1.695, 10.26], [8.675, 8.676, 6.944], [4.278, 2.769, 16.982], [8.685, 10.321, 6.992], [0.856, 2.161, 10.825], [0.257, 4.085, 6.135], [2.465, 3.141, 6.759], [9.54, 5.965, 12.711], [2.119, 8.528, 7.278], [7.323, 1.287, 8.759], [10.026, 3.853, 7.588], [3.101, 0.407, 6.692], [5.366, 3.873, 5.571], [5.799, 4.948, 13.231], [0.922, 7.451, 7.34], [8.926, 2.012, 12.525], [5.348, 6.121, 14.147], [9.201, 5.213, 7.989], [4.57, 3.925, 10.712], [5.16, 5.271, 9.962], [3.167, 1.871, 7.439], [7.318, 8.254, 6.106], [8.949, 3.076, 23.013], [7.594, 10.08, 24.474], [2.344, 6.575, 24.484], [7.594, 6.575, 24.475], [8.962, 6.574, 23.007], [6.293, 4.823, 24.113], [8.962, 10.077, 23.005], [6.165, 6.581, 20.762], [3.45, 3.159, 20.871], [0.688, 8.326, 18.814], [1.047, 8.325, 24.114], [6.299, 8.326, 24.105], [8.684, 6.558, 20.8], [7.536, 1.34, 22.523], [5.144, 3.078, 24.542], [-0.439, 3.105, 19.246], [7.323, 8.333, 20.369], [2.286, 4.818, 22.532], [-0.552, 6.554, 17.001], [1.04, 1.328, 24.121], [0.718, 4.788, 18.859], [6.188, 10.206, 20.31], [5.883, 8.189, 18.815], [0.91, 6.577, 20.615], [4.605, 9.897, 19.103], [-0.108, 3.076, 24.543], [4.815, 4.823, 22.729], [4.69, 3.194, 19.245], [2.037, 4.844, 20.423], [3.71, 6.576, 23.011], [-0.434, 4.823, 22.73], [5.154, 6.581, 24.533], [8.786, 1.386, 18.898], [8.726, 3.083, 20.862], [2.298, 8.328, 22.529], [4.814, 1.33, 22.729], [3.698, 3.077, 23.02], [0.93, 3.065, 20.718], [2.073, 1.307, 20.414], [3.43, 4.867, 18.896], [5.155, 10.074, 24.535], [0.829, 1.426, 18.768], [4.825, 8.327, 22.717], [4.688, 10.458, 17.065], [6.293, 1.328, 24.112], [6.191, 3.044, 20.597], [3.709, 10.077, 23.013], [-0.566, 9.998, 19.059], [2.336, 3.079, 24.502], [1.991, 8.331, 20.411], [7.537, 4.817, 22.525], [7.358, 4.841, 20.408], [-0.097, 6.579, 24.538], [0.903, 10.103, 20.57], [2.343, 10.079, 24.485], [3.63, 1.315, 19.123], [-0.434, 1.33, 22.73], [2.285, 1.339, 22.534], [4.738, 6.558, 19.367], [5.921, 4.913, 18.865], [1.041, 4.823, 24.12], [7.586, 3.078, 24.492], [3.436, 9.972, 20.842], [-0.423, 8.326, 22.72], [3.431, 6.574, 20.894], [7.549, 8.328, 22.52], [7.396, 1.372, 20.344], [-0.495, 6.565, 19.052], [8.663, 10.09, 20.814], [-0.098, 10.073, 24.536], [8.671, 8.309, 18.914], [3.383, 8.242, 18.867], [8.553, 9.256, 10.941], [1.94, 8.796, 16.25], [5.319, 1.394, 13.192], [7.341, 5.161, 16.406], [8.699, 4.749, 18.906], [0.345, 5.624, 15.542], [6.273, 1.567, 15.678], [2.236, 2.996, 16.859], [4.777, 9.332, 12.656], [-0.385, 1.323, 16.415], [3.135, 7.152, 12.124], [-0.673, 9.959, 16.955], [6.593, 8.744, 14.995], [6.122, 1.763, 18.368]]}, "run_times": ["melt and quench of 2 cells with the learned potential PET-MAD, 64 runs (158 atoms): 2,548 to 8,130 s each on 4 vCPUs (AMD EPYC, Intel Xeon).", "r²SCAN relaxation, 119 runs (158 atoms): 164 to 1,508 s each on 16 vCPUs (AMD EPYC, Intel Xeon).", "HSE06 single point, 3 runs (158 atoms): 474 to 675 s each on 16 vCPUs (AMD EPYC)."]}